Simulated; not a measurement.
{"formula": "Ba5Ga5Sn", "space_group": "P-6m2", "property": "vacancy", "of": {"defect": "Sn vacancy", "charge": 0}, "method": {"name": "r²SCAN supercell, relaxed in a fixed cell", "program": "dft", "known_error": "In 25 pure metals the vacancy's energy was 0.3 eV from the measured one on average and up to 1.1 eV off; no alloy or metallic compound was checked, and of magnetic compounds only two oxides, whose O vacancies were 0.3 and 0.9 eV too high."}, "notes": ["It is in a supercell of 66 atoms that repeats every 10.5 Å.", "Its cell was run without spin, so no moment was looked for.", "In the compound the chemical potential of Sn is at most its element's, and wherever it is lower, the vacancy costs less by as much.", "The values leave out spin–orbit coupling."], "values": {"formation_energy_with_its_atom_put_in_its_element_eV": 2.48, "the_same_with_no_atom_moved_eV": 2.78, "element_as": "grey Sn (space group Fd-3m)", "change_of_net_moment_muB": null}, "structure": {"cell": {"a": 6.06, "c": 10.848}, "sites": [["Ba", "1a", 0, 0, 0], ["Ba", "2h", "1/3", "2/3", 0.3316], ["Ba", "2i", "2/3", "1/3", 0.2055], ["Ga", "2g", 0, 0, 0.3352], ["Ga", "3k", 0.8133, 0.1867, 0.5], ["Sn", "1c", "1/3", "2/3", 0]], "relaxed_in": "r²SCAN", "starting_structure": "a calculated one from the Materials Project"}, "ground_state": {"method": "r²SCAN", "program": "dft", "energy_above_hull_meV_per_atom": 10, "magnetic_order": "none"}, "notes_on_the_results": {"notes": ["Relaxing moves the nearest atoms: 11 Ba by between 0.04 Å inwards and 0.18 Å outwards.", "A learned potential (PET-OMat) gave DFT its first guess, and found no other low minimum by pushing the atoms around this vacancy."]}, "run_times": {"this_property": ["The learned potential PET-OMat, relaxations of a supercell with a vacancy (65 atoms, 1 defect position): 37 s on 16 vCPUs (AMD EPYC).", "r²SCAN relaxation in a fixed cell, 2 runs (18 k-points, 5 steps): 56 s (65 atoms) and 65 s (66 atoms) on 16 vCPUs (Intel Xeon).", "r²SCAN single point, 3 runs: from 13 s (11 atoms, 648 k-points) to 1.8 min (65 atoms, 108 k-points) on 16 vCPUs (Intel Xeon), summing to 2.7 min.", "r²SCAN single point (11 atoms, 108 k-points): 21 s on 4 vCPUs (Intel Xeon).", "Together these used 87 vCPU-minutes.", "Its runs, timed or not, include those on the perfect crystal, but not any shared ones behind its element's energy."]}}